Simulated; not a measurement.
{"material": "amorphous SiO₂/largely crystalline HfO₂ with an oxide layer of Na", "family": "dipole layers between amorphous silica and largely crystalline hafnia", "design": {"dopant": "Na", "codopant": null, "share": 50}, "added_cations_1e14_per_cm2": {"Na": 7.26}, "method": "Learned potentials made this structure. NEP89 quenched the two films, and PET-MAD relaxed them, and then, with every mass set to 25 u, melted the middle of the stack at 5000 K, held it at 3200 K for 4.5 ps, cooled it to 1400 K in 9 ps and then to 100 K, and relaxed it. r²SCAN at 500 eV (PAW, Γ point, dipole correction) then relaxed it for up to 12 steps, towards 0.12 eV/Å. Atoms tagged 0 stayed where the potentials put them, and those tagged 2 moved as one body. The undoped stacks' and crystalline oxides' values were calculated beforehand in the DFT code, with the same PAW files. A threshold shift is the vacuum step of a blank, which is the same stack with a layer of HfO₂, less this stack's.", "check_against_measurements": "This method missed its check: for six elements, differences between mean shifts were 0.32 V off, where 0.25 was allowed and predicting no change gives 0.44. That supports a large change's direction, and not its size. The other quantities are unchecked. No measured shift was compared for Na.", "limits": "There is no silicon channel, gate metal or fixed charge, and the layer was put at the interface by hand. The potentials have no explicit long-range electrostatics. PET-MAD's energies favour large dipoles more than r²SCAN's do, so it probably exaggerates differences between layers. The slab's free faces can set its gap. The melt's height is fixed by an assumed volume for each oxide, which the added thickness mostly repeats.", "note": "This is one small glass. Its step scatters from glass to glass by 0.6 to 1.2 V, depending on the layer, so only the mean of many is a prediction. A state's shares are as the DFT code divides it among the atoms, and another division would give other shares.", "zero_of_the_shifts": "The blank only adds HfO₂ to HfO₂, which should shift nothing, yet its vacuum step lies 0.26 ± 0.05 V from that of the stack with no layer, for an unknown cause. So the zero of these shifts is unsure by about that much, and those from the blank were mostly more negative than the measured ones.", "threshold_shift_of_all_cells_V": {"mean": -1.595, "standard_error": 0.097, "cells": 127, "mean_from_the_stack_with_no_layer": -1.33}, "r2SCAN": {"vacuum_step_hafnia_less_silica_eV": 0.029, "slab_gap_eV": 4.153, "highest_filled_state_shares": {"O": 0.95, "Si": 0.0, "Hf": 0.05, "Na": 0.0}, "lowest_empty_state_shares": {"O": 0.63, "Si": 0.19, "Hf": 0.03, "Na": 0.14}, "threshold_shift_V": -1.529, "largest_force_left_eV_per_angstrom": 0.117, "dopants": {"Na": {"effective_coordination_number": 4.85, "oxygen_bond_angstrom": 2.427, "share_of_its_oxygens_on_Si": 0.76, "share_of_its_oxygens_on_Hf": 0.55}}, "Si_O_Si_bridges": 40, "oxygens_on_one_Si": 16, "O_O_bonds": 0}, "structure_from_the_learned_potentials": {"cell_angstrom": [10.5, 10.5, 28.0], "elements": "O Si O O O O Si O O O Si O O O Si O O Si O Si O Si O O O Si O Si Si O Si Si O O O O Si O O O O O Si O O O O O Si Si Si Si O O O O O O O O Si O O Si Si Si O O Si O Si O O Hf O Hf Hf Hf Hf O Hf O Hf Hf O O Hf O Hf O Hf O Hf O O Hf O O O Hf O Hf O O O O O O O O O O Hf O O O O O O O O O O O Hf Hf Hf O Hf O O Hf O O O O Hf O Hf O Hf O O O Na Na Na Na O Na Na Na Na O O O", "tags": "010100001001101001000101011101000010001111011110110101011011111010010011112211221221121212112222111112212221122121222111122212211112121112222121111111111111", "positions_angstrom": [[2.121, 7.28, 5.144], [6.314, 8.31, 9.872], [10.264, 1.556, 7.879], [2.518, 8.365, 14.473], [2.691, 8.242, 7.633], [8.355, 8.876, 6.698], [4.831, 10.38, 6.028], [0.05, 10.174, 5.918], [0.904, 10.201, 14.417], [6.27, 8.581, 8.266], [0.687, 0.964, 6.655], [0.978, 10.404, 10.164], [1.551, 2.46, 9.655], [10.127, 7.461, 5.515], [0.943, 8.919, 10.946], [0.096, 8.623, 7.931], [5.405, 4.219, 6.294], [5.158, 5.648, 10.116], [1.073, 3.748, 7.484], [0.381, 2.865, 8.638], [3.674, 9.359, 5.449], [9.316, 3.659, 11.092], [3.021, 3.514, 5.621], [7.68, 7.371, 10.066], [0.8, 4.905, 5.16], [7.713, 4.769, 16.588], [2.501, 1.997, 17.243], [2.249, 9.686, 13.603], [0.868, 6.426, 5.728], [4.642, 2.627, 12.573], [1.425, 3.586, 5.908], [3.498, 0.993, 8.25], [4.831, 1.484, 5.553], [4.603, 10.494, 7.62], [6.374, 9.675, 10.656], [6.742, 6.724, 6.536], [9.913, 8.779, 6.468], [4.023, 2.496, 7.852], [3.416, 0.796, 9.868], [2.498, 4.048, 12.952], [3.513, 0.219, 13.575], [8.278, 2.572, 11.616], [6.857, 8.356, 6.78], [4.034, 4.727, 10.857], [10.005, 8.811, 11.555], [9.693, 3.52, 9.486], [6.552, 5.093, 10.709], [1.055, 6.288, 7.346], [4.074, 4.213, 12.452], [3.162, 3.18, 16.33], [1.317, 7.613, 8.236], [7.7, 6.153, 11.181], [0.813, 2.128, 5.505], [9.037, 5.272, 11.24], [2.126, 0.716, 7.398], [2.151, 9.151, 12.048], [1.841, 1.582, 12.069], [6.137, 9.443, 5.784], [5.881, 1.041, 14.259], [1.4, 7.722, 9.864], [1.939, 1.161, 10.514], [0.189, 3.585, 11.951], [3.584, 2.441, 14.937], [5.452, 5.758, 6.907], [4.429, 1.567, 13.879], [3.242, 7.932, 6.116], [4.287, 6.706, 6.3], [5.076, 7.29, 10.373], [4.372, 2.923, 6.309], [5.309, 5.519, 8.514], [1.291, 2.931, 12.9], [7.386, 6.734, 12.616], [6.245, 9.736, 16.802], [6.286, 6.788, 14.316], [2.647, 3.39, 20.835], [4.397, 4.804, 21.321], [4.551, 5.959, 17.464], [9.498, 3.475, 18.597], [4.397, 10.052, 21.334], [6.151, 5.916, 21.041], [9.624, 9.09, 18.627], [9.646, 3.387, 20.839], [0.897, 4.802, 21.321], [6.475, 8.84, 18.56], [4.753, 6.683, 15.653], [2.646, 0.664, 21.038], [2.64, 8.392, 18.72], [4.396, 8.678, 22.806], [10.238, 1.129, 15.607], [7.893, 3.429, 22.794], [3.082, 1.295, 18.981], [0.616, 2.44, 14.275], [9.648, 2.136, 22.423], [2.646, 8.638, 20.851], [4.393, 3.432, 22.792], [0.898, 10.05, 21.334], [6.568, 5.521, 17.479], [0.523, 7.68, 17.962], [7.45, 3.211, 17.058], [0.987, 8.586, 15.942], [0.592, 6.697, 15.483], [7.899, 4.802, 21.324], [0.896, 6.236, 22.852], [7.936, 10.163, 19.236], [4.397, 0.993, 22.851], [6.144, 3.392, 20.837], [6.144, 8.64, 20.851], [0.624, 4.572, 18.986], [4.608, 4.857, 19.254], [0.898, 0.992, 22.853], [0.9, 3.431, 22.792], [9.311, 4.967, 17.09], [2.647, 7.383, 22.43], [4.808, 2.003, 18.946], [7.902, 6.236, 22.855], [9.647, 0.659, 21.043], [6.149, 0.665, 21.041], [8.1, 7.837, 18.271], [10.03, 9.829, 16.702], [2.074, 4.384, 16.174], [2.616, 6.474, 17.872], [9.648, 5.914, 21.037], [9.645, 8.636, 20.85], [4.397, 6.237, 22.85], [6.0, 3.566, 18.635], [7.896, 10.05, 21.336], [6.147, 2.14, 22.422], [10.029, 2.063, 17.327], [0.862, 5.665, 17.225], [7.835, 4.259, 19.337], [1.056, 9.938, 19.259], [2.648, 2.141, 22.42], [4.004, 10.043, 19.186], [2.646, 5.916, 21.036], [4.849, 5.302, 13.314], [2.487, 9.312, 16.999], [7.024, 9.795, 15.006], [7.897, 0.991, 22.856], [9.648, 7.382, 22.43], [0.897, 8.678, 22.806], [6.149, 7.385, 22.432], [4.521, 3.856, 16.912], [7.892, 8.676, 22.808], [7.823, 7.982, 15.047], [2.784, 6.042, 14.447], [8.936, 9.287, 9.587], [4.635, 9.06, 12.037], [6.282, 1.519, 10.984], [7.53, 5.127, 15.028], [9.321, 0.416, 12.439], [7.365, 2.848, 14.013], [9.327, 6.502, 13.978], [4.278, 8.935, 15.8], [4.714, 7.747, 18.45], [8.582, 0.701, 14.668], [5.665, 8.72, 13.976]]}, "structure_after_r2SCAN": {"cell_angstrom": [10.5, 10.5, 28.0], "elements": "O Si O O O O Si O O O Si O O O Si O O Si O Si O Si O O O Si O Si Si O Si Si O O O O Si O O O O O Si O O O O O Si Si Si Si O O O O O O O O Si O O Si Si Si O O Si O Si O O Hf O Hf Hf Hf Hf O Hf O Hf Hf O O Hf O Hf O Hf O Hf O O Hf O O O Hf O Hf O O O O O O O O O O Hf O O O O O O O O O O O Hf Hf Hf O Hf O O Hf O O O O Hf O Hf O Hf O O O Na Na Na Na O Na Na Na Na O O O", "tags": "010100001001101001000101011101000010001111011110110101011011111010010011112211221221121212112222111112212221122121222111122212211112121112222121111111111111", "positions_angstrom": [[2.121, 7.28, 5.144], [6.603, 8.282, 9.828], [10.264, 1.556, 7.879], [3.118, 8.356, 14.352], [2.691, 8.242, 7.633], [8.355, 8.876, 6.698], [4.831, 10.38, 6.028], [0.05, 10.174, 5.918], [1.47, 10.196, 14.372], [6.27, 8.581, 8.266], [0.687, 0.964, 6.655], [0.963, 10.346, 10.347], [1.546, 2.363, 9.63], [10.127, 7.461, 5.515], [1.186, 8.821, 11.059], [0.096, 8.623, 7.931], [5.405, 4.219, 6.294], [5.435, 5.63, 10.111], [1.073, 3.748, 7.484], [0.381, 2.865, 8.638], [3.674, 9.359, 5.449], [9.678, 3.732, 11.215], [3.021, 3.514, 5.621], [7.995, 7.345, 9.882], [0.8, 4.905, 5.16], [8.386, 4.739, 16.499], [3.15, 1.942, 17.233], [2.765, 9.666, 13.505], [0.868, 6.426, 5.728], [5.077, 2.558, 12.466], [1.425, 3.586, 5.908], [3.498, 0.993, 8.25], [4.831, 1.484, 5.553], [4.603, 10.494, 7.62], [6.811, 9.625, 10.632], [6.742, 6.724, 6.536], [9.913, 8.779, 6.468], [4.023, 2.496, 7.852], [3.417, 0.713, 9.841], [2.955, 3.963, 12.993], [4.015, 0.197, 13.35], [8.771, 2.588, 11.84], [6.857, 8.356, 6.78], [4.37, 4.709, 10.901], [10.373, 8.584, 11.884], [9.798, 3.573, 9.562], [6.902, 5.07, 10.508], [1.055, 6.288, 7.346], [4.515, 4.133, 12.458], [3.81, 3.091, 16.281], [1.317, 7.613, 8.236], [7.991, 6.16, 11.049], [0.813, 2.128, 5.505], [9.341, 5.337, 11.311], [2.126, 0.716, 7.398], [2.525, 9.129, 11.958], [2.023, 1.575, 12.064], [6.137, 9.443, 5.784], [6.438, 0.958, 14.04], [1.459, 7.7, 9.859], [1.988, 1.108, 10.524], [0.629, 3.764, 11.954], [4.174, 2.292, 14.901], [5.452, 5.758, 6.907], [4.962, 1.489, 13.755], [3.242, 7.932, 6.116], [4.287, 6.706, 6.3], [5.413, 7.263, 10.421], [4.372, 2.923, 6.309], [5.309, 5.519, 8.514], [1.657, 2.977, 12.908], [7.572, 6.823, 12.412], [6.888, 9.641, 16.757], [6.878, 6.723, 14.283], [3.35, 3.26, 20.76], [5.101, 4.674, 21.246], [5.191, 5.851, 17.411], [10.21, 3.423, 18.565], [5.1, 9.921, 21.26], [6.855, 5.786, 20.966], [10.299, 8.977, 18.574], [10.349, 3.256, 20.764], [1.6, 4.671, 21.246], [7.153, 8.725, 18.502], [5.347, 6.596, 15.602], [3.35, 0.534, 20.964], [3.322, 8.302, 18.65], [5.099, 8.547, 22.732], [10.792, 1.064, 15.628], [8.596, 3.298, 22.719], [3.79, 1.214, 18.94], [0.999, 2.47, 14.281], [10.351, 2.005, 22.348], [3.35, 8.508, 20.776], [5.097, 3.302, 22.717], [1.602, 9.919, 21.26], [7.228, 5.458, 17.404], [1.177, 7.589, 17.858], [8.075, 3.164, 16.865], [1.619, 8.53, 15.878], [1.254, 6.642, 15.388], [8.602, 4.672, 21.25], [1.6, 6.106, 22.777], [8.62, 10.044, 19.166], [5.101, 0.863, 22.777], [6.848, 3.261, 20.762], [6.848, 8.509, 20.777], [1.327, 4.511, 18.917], [5.313, 4.735, 19.177], [1.601, 0.862, 22.778], [1.603, 3.3, 22.717], [9.98, 4.888, 17.018], [3.351, 7.253, 22.356], [5.521, 1.888, 18.854], [8.606, 6.105, 22.78], [10.35, 0.528, 20.969], [6.853, 0.534, 20.966], [8.777, 7.727, 18.189], [10.669, 9.753, 16.665], [2.739, 4.304, 16.105], [3.273, 6.38, 17.827], [10.352, 5.784, 20.962], [10.349, 8.505, 20.775], [5.1, 6.107, 22.776], [6.693, 3.459, 18.521], [8.599, 9.919, 21.262], [6.851, 2.01, 22.347], [10.651, 1.947, 17.365], [1.513, 5.602, 17.124], [8.516, 4.15, 19.241], [1.745, 9.816, 19.194], [3.351, 2.01, 22.346], [4.692, 9.936, 19.111], [3.349, 5.786, 20.961], [5.354, 5.17, 13.313], [3.13, 9.218, 16.927], [7.596, 9.732, 14.945], [8.601, 0.86, 22.782], [10.352, 7.252, 22.356], [1.601, 8.547, 22.732], [6.852, 7.255, 22.357], [5.187, 3.752, 16.826], [8.596, 8.546, 22.733], [8.452, 7.959, 14.889], [3.387, 6.006, 14.415], [9.164, 9.356, 9.956], [5.17, 8.939, 12.122], [6.858, 1.428, 11.294], [8.18, 5.145, 14.947], [10.042, 0.509, 12.589], [7.949, 2.777, 14.224], [9.985, 6.802, 13.573], [4.888, 8.824, 15.78], [5.39, 7.64, 18.374], [9.132, 0.665, 14.71], [6.197, 8.655, 14.012]]}, "run_times": ["melt and quench of 2 cells with the learned potential PET-MAD, 64 runs (156 atoms): 2,113 to 5,849 s each on 4 vCPUs (AMD EPYC, Intel Xeon).", "r²SCAN relaxation, 127 runs (156 atoms): 108 to 734 s each on 16 vCPUs (AMD EPYC, Intel Xeon).", "HSE06 single point, 4 runs (156 atoms): 373 to 751 s each on 16 vCPUs (AMD EPYC, Intel Xeon)."]}